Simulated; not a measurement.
{"material": "amorphous Si₈₃B₁₁P₆ oxide", "family": "silicate glasses and oxynitrides", "design": {"base": "Si", "second": "B", "second_percent": 11, "third": "P", "third_percent": 6, "fourth": null, "fourth_percent": 0, "nitrogen": 0}, "nominal_atomic_percent": {"B": 3.7, "O": 66.39, "P": 2.02, "Si": 27.9}, "method": "One cell of this glass, which learned potentials quenched from the melt and DFT then relaxed. One cell's values scatter about the glass's. Springs kept the hot anions from pairing. So fast a quench leaves more disorder than a real glass has, and the composition may really crystallise or unmix. VASP then calculated the cells in r²SCAN+rVV10 at one k-point, without spin. A cell counts as relaxed if no force is over 0.15 eV/Å. A learned potential proposes how the ions follow a strain or a field, and directions in which it slides are pinned. That can leave one cell's modulus a fifth too high. The moduli are Voigt's averages, an upper bound. Neighbours are counted within 1.32 times the cation's usual distance to its three nearest anions, and their means are over the cations. The mean bond length averages each kind of bond's median. The formation energy is from the elements' crystals and molecules, whose runs had their own cutoff and k-meshes, with no correction. The electrons' responses are plain r²SCAN's. The spectrum is of independent electrons on a finer mesh, with the empty bands raised by HSE06's shift. Tauc's line is fitted where α is 30,000 to 200,000 per cm, and no gap is given where it ends well below the cells' lowest transitions. The index is at 633 nm, from ε∞ in a finite field, with that spectrum's dispersion.", "check_against_measurements": {"summary": "Against measurements on dense films and bulk glasses of oxides and oxynitrides, this method's mean error, and its root-mean-square error in a change, were: density 1% low and 5% (45 cases); Young's modulus 18% low and 21% (29 cases); index 1% high and 3% (34 cases); dielectric constant κ 3% low and 37% (76 cases); Tauc gap 13% low and 23% (31 cases, and 1 with no value). Over amorphous materials of all sorts, they were 1% high and 2% for 50 bond lengths, and 1% high and 13% for 53 coordination numbers. No formation energy or thermal conductivity was compared.", "properties": {"density": {"bar": "met", "least_change_taken_as_resolved": "12%"}, "Young's modulus": {"bar": "missed, with an error in a change of 21% (23% among films), against a bar of 11% and 64% for predicting no change", "least_change_taken_as_resolved": "26%"}, "refractive index": {"bar": "missed, with an error in a change of 4.1% among films, against a bar of 3.5% and 19% for predicting no change", "least_change_taken_as_resolved": "7%"}, "dielectric constant κ": {"bar": "missed, with an error in a change of 37% (45% among films), against a bar of 15% and 90% for predicting no change", "least_change_taken_as_resolved": "57%"}, "Tauc gap": {"bar": "missed, with an error in a change of 23%, against a bar of 9% and 39% for predicting no change", "least_change_taken_as_resolved": "26%"}, "mean bond length": {"bar": "missed, with an error in a change of 2.7% among films, against a bar of 2% and 22% for predicting no change", "least_change_taken_as_resolved": "4%"}, "mean coordination number": {"bar": "missed, with an error in a change of 13% (15% among films), against a bar of 10% and 69% for predicting no change", "least_change_taken_as_resolved": "17%"}}}, "atoms_in_the_cell": {"B": 4, "O": 67, "P": 2, "Si": 28}, "density_g_per_cm3": 2.279, "youngs_modulus_gpa": 74.891, "mean_coordination": 3.912, "mean_bond_length_angstrom": 1.594, "formation_energy_ev_per_atom": -2.876, "static_dielectric_constant": 3.987, "refractive_index": 1.482, "tauc_gap_ev": 8.129, "bulk_modulus_gpa": 53.188, "shear_modulus_gpa": 29.594, "electronic_dielectric_constant": 2.172, "hse06_gap_between_levels_at_gamma_ev": 6.905, "failures": [], "structure_from_the_learned_potential": {"cubic_cell_side_angstrom": 11.286, "positions_angstrom": {"B": [[9.295, 10.219, 2.886], [10.449, 3.587, 4.792], [9.812, 8.095, 3.586], [0.061, 3.597, 9.877]], "O": [[6.797, 9.847, 5.412], [8.719, 8.524, 6.885], [2.271, 10.86, 8.724], [1.212, 6.684, 3.522], [11.065, 3.076, 5.901], [6.135, 7.827, 10.608], [8.903, 8.892, 2.837], [10.115, 3.703, 10.463], [5.804, 2.738, 9.481], [4.997, 6.382, 1.768], [6.45, 9.006, 8.277], [3.318, 5.971, 6.54], [2.975, 5.067, 0.674], [9.31, 0.57, 10.795], [4.223, 0.679, 9.888], [9.128, 5.923, 7.0], [11.026, 4.556, 3.995], [10.018, 6.73, 2.621], [5.482, 4.992, 10.861], [1.868, 8.706, 5.078], [2.068, 3.84, 6.644], [1.946, 0.253, 2.367], [8.179, 3.416, 6.877], [3.699, 4.378, 8.526], [7.968, 9.634, 11.193], [4.451, 10.378, 4.501], [8.665, 10.349, 8.726], [11.202, 7.676, 6.662], [2.364, 8.197, 7.524], [9.208, 3.112, 4.477], [9.495, 2.262, 1.36], [6.598, 5.454, 6.412], [0.406, 1.118, 0.531], [11.133, 0.319, 8.924], [7.372, 6.26, 2.923], [7.317, 4.919, 8.87], [7.634, 3.506, 11.069], [6.632, 3.404, 4.744], [4.643, 8.285, 6.138], [6.573, 11.273, 3.277], [2.513, 10.34, 0.071], [9.404, 7.397, 4.747], [9.005, 10.905, 4.046], [11.043, 8.802, 3.633], [4.462, 3.856, 6.114], [7.616, 1.134, 5.539], [1.185, 3.804, 10.625], [0.74, 10.228, 6.935], [2.143, 8.925, 2.405], [3.157, 1.847, 0.739], [1.428, 3.077, 1.938], [4.482, 1.462, 3.021], [4.226, 9.389, 9.686], [5.182, 5.576, 4.225], [5.688, 1.574, 0.61], [4.325, 10.393, 1.925], [0.475, 5.327, 1.438], [5.641, 8.117, 3.728], [8.315, 7.056, 0.6], [9.049, 4.723, 1.519], [8.468, 7.81, 9.397], [6.819, 0.352, 9.918], [1.36, 1.355, 7.187], [4.602, 7.163, 8.495], [4.824, 3.737, 1.816], [9.916, 10.892, 1.869], [0.169, 3.377, 8.524]], "P": [[3.412, 4.49, 7.105], [0.958, 0.064, 8.027]], "Si": [[7.509, 11.089, 4.611], [5.721, 4.582, 5.355], [1.694, 1.554, 1.413], [1.174, 8.695, 6.551], [4.536, 2.176, 1.565], [0.814, 2.911, 7.126], [1.277, 8.307, 3.629], [2.72, 10.254, 1.686], [8.074, 8.928, 8.265], [5.362, 8.344, 9.287], [5.631, 1.345, 10.284], [7.849, 4.95, 7.334], [7.729, 8.073, 10.822], [4.956, 11.205, 3.19], [8.212, 10.894, 10.176], [10.12, 0.847, 0.859], [9.638, 7.336, 6.322], [5.387, 9.121, 4.989], [1.565, 4.303, 0.835], [3.738, 7.421, 7.164], [0.057, 5.725, 2.938], [6.534, 4.077, 10.025], [9.096, 3.529, 0.433], [7.942, 2.713, 5.421], [3.302, 10.656, 9.965], [8.604, 6.202, 1.904], [5.8, 6.617, 3.153], [4.574, 5.068, 0.913]]}}, "structure_relaxed_by_dft": {"cubic_cell_side_angstrom": 11.267, "positions_angstrom": {"B": [[9.287, 10.197, 2.884], [10.432, 3.576, 4.771], [9.788, 8.071, 3.577], [0.055, 3.588, 9.861]], "O": [[6.785, 9.831, 5.417], [8.701, 8.511, 6.861], [2.261, 10.849, 8.705], [1.219, 6.668, 3.512], [11.043, 3.077, 5.888], [6.122, 7.818, 10.6], [8.882, 8.872, 2.829], [10.096, 3.688, 10.456], [5.791, 2.741, 9.457], [4.983, 6.394, 1.761], [6.434, 8.99, 8.261], [3.295, 5.951, 6.538], [2.972, 5.072, 0.663], [9.295, 0.579, 10.78], [4.214, 0.68, 9.872], [9.116, 5.911, 6.994], [11.011, 4.544, 3.976], [10.003, 6.718, 2.616], [5.48, 5.003, 10.839], [1.87, 8.695, 5.073], [2.069, 3.818, 6.641], [1.955, 0.263, 2.378], [8.16, 3.414, 6.856], [3.691, 4.359, 8.517], [7.965, 9.622, 11.171], [4.445, 10.371, 4.497], [8.657, 10.333, 8.702], [11.183, 7.656, 6.647], [2.357, 8.178, 7.526], [9.191, 3.097, 4.457], [9.475, 2.25, 1.373], [6.583, 5.454, 6.399], [0.413, 1.123, 0.539], [11.11, 0.305, 8.916], [7.352, 6.242, 2.925], [7.311, 4.92, 8.858], [7.615, 3.496, 11.057], [6.618, 3.406, 4.723], [4.628, 8.261, 6.127], [6.579, 11.24, 3.266], [2.499, 10.333, 0.07], [9.379, 7.362, 4.735], [9.004, 10.876, 4.052], [11.022, 8.779, 3.633], [4.456, 3.852, 6.111], [7.598, 1.132, 5.532], [1.186, 3.781, 10.604], [0.728, 10.204, 6.933], [2.143, 8.912, 2.4], [3.164, 1.852, 0.743], [1.438, 3.084, 1.942], [4.495, 1.469, 3.022], [4.204, 9.366, 9.665], [5.155, 5.581, 4.221], [5.691, 1.574, 0.606], [4.327, 10.383, 1.914], [0.471, 5.324, 1.418], [5.631, 8.118, 3.717], [8.298, 7.038, 0.6], [9.036, 4.712, 1.522], [8.451, 7.796, 9.376], [6.811, 0.352, 9.889], [1.339, 1.341, 7.172], [4.598, 7.134, 8.486], [4.829, 3.747, 1.81], [9.916, 10.869, 1.87], [0.158, 3.367, 8.507]], "P": [[3.403, 4.475, 7.099], [0.949, 0.057, 8.015]], "Si": [[7.505, 11.064, 4.612], [5.706, 4.58, 5.34], [1.702, 1.561, 1.418], [1.173, 8.675, 6.544], [4.547, 2.183, 1.565], [0.802, 2.901, 7.112], [1.278, 8.292, 3.623], [2.718, 10.243, 1.684], [8.059, 8.915, 8.243], [5.347, 8.326, 9.276], [5.625, 1.346, 10.26], [7.834, 4.946, 7.323], [7.718, 8.061, 10.807], [4.96, 11.19, 3.183], [8.206, 10.884, 10.151], [10.11, 0.842, 0.863], [9.618, 7.319, 6.307], [5.375, 9.108, 4.987], [1.566, 4.302, 0.822], [3.73, 7.399, 7.158], [0.059, 5.712, 2.923], [6.525, 4.076, 10.009], [9.076, 3.515, 0.441], [7.924, 2.708, 5.402], [3.291, 10.641, 9.944], [8.585, 6.187, 1.906], [5.783, 6.617, 3.149], [4.571, 5.077, 0.906]]}}, "run_times": ["melt and quench on the learned potential PET-MAD-S 1.6 (with VASP's single points, to correct its pressure), 6 runs (99 to 101 atoms): 5,844 to 6,257 s each on 4 vCPUs (AMD EPYC).", "r²SCAN+rVV10 relaxation in VASP, 6 runs (99 to 101 atoms): 256 to 449 s each on 16 vCPUs (AMD EPYC, Intel Xeon).", "r²SCAN response to a field in VASP, 4 runs (101 atoms): 1,141 to 1,500 s each on 16 vCPUs (AMD EPYC).", "r²SCAN response to a field in VASP (again, by damped steps, as the Born charges had missed their sum rule), 4 runs (101 atoms): 1,635 to 6,143 s each on 16 vCPUs (AMD EPYC).", "r²SCAN+rVV10 force constants in VASP, 4 runs (101 atoms): 391 to 1,059 s each on 16 vCPUs (AMD EPYC, Intel Xeon).", "r²SCAN+rVV10 elastic constants in VASP, 6 runs (99 to 101 atoms): 645 to 1,046 s each on 16 vCPUs (AMD EPYC, Intel Xeon).", "HSE06 levels in VASP, 4 runs (101 atoms): 145 to 308 s each on 16 vCPUs (AMD EPYC, Intel Xeon).", "r²SCAN optical spectrum in VASP, 4 runs (101 atoms): 370 to 1,169 s each on 16 vCPUs (AMD EPYC, Intel Xeon)."]}